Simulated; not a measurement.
{"formula": "Ag5Sn2", "space_group": "C2/c", "property": "Mössbauer parameters", "of": {"nucleus": "119Sn"}, "method": {"name": "r²SCAN", "program": "dft", "known_error": "In our tests its isomer shifts missed 27 measured ones by 0.12 mm/s on average, and its splittings were typically a quarter off, and too large for tin(II)."}, "notes": ["The parameters are for atoms at rest. Velocities are for the γ ray of 23.87 keV. The splitting has the sign of eQVzz, for the excited level's tabulated quadrupole moment Q of −132 mb (Stone, IAEA, INDC(NDS)-0833, 2021).", "The isomer shift is against CaSnO₃ or SnO₂, from the density at the nucleus by a straight line that is fitted to the measured shifts of 27 sites. How well it ranks similar crystals hasn't been tested.", "Spin–orbit coupling is left out, which can move the gradients at and beside Sn. In our tests it moved some heavy elements' by next to nothing, and Bi's in Bi₂Se₃ by over half.", "The remaining notes are on the crystal's structure and ground state.", "r²SCAN puts grey tin, the reference for Sn, about 0.1 eV per atom too far below white tin, the metal (against the real difference in Mehl et al., arXiv:2010.07168). So a metal's formation energy can be about 0.1 eV too high for each Sn atom, as our fit to measured intermetallics also finds, with a wide scatter. That changes its energy above the hull only where elemental Sn is a competing phase."], "structure": {"cell": {"a": 13.543, "b": 5.199, "c": 7.723, "beta": 94.41}, "sites": [["Ag", "4e", 0, 0.1582, 0.25], ["Ag", "8f", 0.1496, 0.1569, 0.9646], ["Ag", "8f", 0.2116, 0.3288, 0.3145], ["Sn", "8f", 0.0819, 0.3298, 0.6058]], "relaxed_in": "r²SCAN", "starting_structure": "a calculated one from the Alexandria database"}, "values": {"sites": {"Sn": {"isomer_shift_mm_per_s": 2.32, "quadrupole_splitting_mm_per_s": 0.45, "Vzz_1e21_V_per_m2": -5.3, "asymmetry": 0.39, "Vzz_axis": "at 34° to its shortest bond (to Ag)"}}}, "ground_state": {"method": "r²SCAN", "program": "dft", "energy_above_hull_meV_per_atom": 62, "magnetic_order": "none"}, "notes_on_the_results": {"notes": ["By Löwdin's projections, Sn's valence shell holds 1.66 s and 3.05 p electrons, of which the p orbital along the axis of Vzz holds 1.09 electrons, and the two across it 0.98 each on average. These counts move charge from anions to cations, so they compare only between sites with like neighbours, and to about 0.03 electron. In our tests an imbalance of under 0.2 electron followed the gradient poorly. In a few test crystals an s electron was worth about +3.6 mm/s of shift, and a p electron −0.4."]}, "run_times": {"this_property": ["r²SCAN single point with electric field gradients, 2 runs (14 atoms): 15 s (360 k-points) and 29 s (672 k-points) on 16 vCPUs (Intel Xeon).", "r²SCAN single point (14 atoms, 360 k-points): 39 s on 16 vCPUs (Intel Xeon).", "Together these used 22 vCPU-minutes."]}}